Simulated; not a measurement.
{"formula": "FePdPt2", "space_group": "P4/mmm", "property": "magnetic ground state among collinear orders", "method": {"name": "r²SCAN", "program": "dft", "known_error": "On metals of V to Ni other than oxides and halides in our tests, it told rightly whether a magnet has a net moment or is an antiferromagnet in 82 of 96, made strong magnets' net moments 14% too large on average, and gave moments to 13 of 22 that have no magnetic order. Its competing phases and elements may have used one too. Put on one zero, their energies agreed within 0.13 meV per atom in nine of ten, but about one magnetic run in fifty ended in another state."}, "notes": ["The moments are spins alone, and a site's is that within a sphere whose radius is about 0.4 of its atom's shortest bond.", "The values with spin–orbit coupling rest on a further run, with no atom moved and the spins started along c. All the others leave it out.", "Moments that are too large can reverse the polarisation's sign, as they do in iron.", "In our tests r²SCAN made most magnetic metals' net moments too large, a few by over half. A weak moment can be several times too large, and even a large one may not be real."], "caution": "Some of these results are doubtful; see the notes after them.", "structure": {"cell": {"a": 2.741, "c": 7.73}, "sites": [["Fe", "1a", 0, 0, 0], ["Pd", "1b", 0, 0, 0.5], ["Pt", "2h", 0.5, 0.5, 0.2334]], "relaxed_in": "r²SCAN", "starting_structure": "a calculated one from the Alexandria database"}, "values": {"magnetic_order": "ferromagnetic", "kind_of_order_is_decided_in_this_method": false, "net_moment_μB_per_formula_unit": 4.15, "magnetisation_T": 0.83, "site_moments_μB": {"Fe": 3.36, "Pd": 0.19, "Pt": 0.35}, "spin_polarisation_at_fermi_level_percent": -38, "with_spin_orbit": {"sizes_of_spin_moments_μB": {"Fe": 3.34, "Pd": 0.19, "Pt": 0.34}, "net_spin_moment_μB_per_formula_unit": 4.08}, "without_it_on_the_same_k_points": {"sizes_of_spin_moments_μB": {"Fe": 3.36, "Pd": 0.2, "Pt": 0.35}, "net_spin_moment_μB_per_formula_unit": 4.15}, "list_of_orders": [{"order": "parallel spins", "energy_meV_per_magnetic_atom": 0}, {"order": "spins opposed in none of the Fe–Fe pairs at 2.74 Å, none at 3.88 Å and all at 7.73 Å", "energy_meV_per_magnetic_atom": 1.6}, {"order": "spins opposed in all of the Fe–Fe pairs at 2.74 Å, none at 3.88 Å and none at 7.73 Å", "energy_meV_per_magnetic_atom": 36}, {"order": "spins opposed in 1/4 of the Fe–Fe pairs at 2.74 Å, half at 3.88 Å and none at 7.73 Å", "energy_meV_per_magnetic_atom": 60}]}, "ground_state": {"method": "r²SCAN", "program": "dft", "energy_above_hull_meV_per_atom": 0}, "notes_on_the_results": {"notes": ["By their coarse meshes of k-points, the list's energies can be several meV off.", "The polarisation is averaged over about 0.1 eV, and is negative since it favours the minority spin.", "The magnetic order is undecided, since the lowest states are too close to rank with confidence. The values are for one of them.", "This is the lowest state found from 11 collinear starts. The list's distances and energies, per Fe, are from rougher runs with fewer k-points, on the structure relaxed from parallel spins. The list leaves out further states, from +105 up."]}}